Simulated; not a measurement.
{"property": "adsorption energy", "adsorbate": "TiBr4", "adsorbate_name": "titanium tetrabromide", "adsorbate_formula": "Br4Ti", "surface": "bare Ru(0001)", "series": ["Adsorption of compounds of Ti on bare Ru(0001), changing the ligands", "Adsorption of the compounds MBr4 on bare Ru(0001), changing the central atom M", "Adsorption of TiBr4 on the close-packed faces of bare metals, changing the metal", "Adsorption of TiBr4 on the metals, nitrides and oxides that meet in selective deposition, changing the surface", "Adsorption of TiBr4 on Ru(0001), changing how the surface is ended"], "definition": "The energy of the slab with one adsorbate, less those of the relaxed clean slab and the free adsorbate, so that a negative one means binding. It has no zero-point, thermal or spin–orbit term.", "method": "Plane-wave PAW DFT, with a dipole correction and Gaussian smearing of 0.2 eV, extrapolated to none. r²SCAN+rVV10 relaxed the slabs at a cutoff of 570 eV with a shifted 2×2 mesh, and their energies are single points with a shifted 3×3 mesh. rev-vdW-DF2 and vdW-DF2 each relaxed the lowest structure and its references again, with no search of its own (so a looser form may be lower in it) and with the slab scaled to its own lattice, at 510 eV (570 for vdW-DF2). The free adsorbate is in a box, at Γ with 0.01 eV of smearing. The DFT code's cutoffs are the middle of a smooth edge, and its single points have its search for lower electronic states. The slab's runs have no spin, and that with the adsorbate was tested for a magnetic state.", "slab": "The slab was cut from the bulk crystal, with 4 atomic layers. The lowest 2 are held at the bulk's places. Its cell has 64 Ru, and one adsorbate on one side, which is 0.99 per nm².", "search": "The learned potential PET-MAD with D3 and another learned potential proposed poses from 208 starts and 48 further moves. DFT took a few steps in 10 trials, and went on to relax 5. The search was for the whole molecule, and didn't look for its reactions, whose products may lie much lower. Starts were put in contact, so a barrier may lie between the gas and a structure here.", "known_errors": "Against 16 measured energies of NH₃ and small organic molecules on Cu, Ag, Au and Pt, r²SCAN+rVV10 failed our check. It missed them by 0.22 eV on average (31% of their mean), always binding too strongly, and changes between like cases by 0.22 eV (42%). The other methods' errors in the energies were 11% in rev-vdW-DF2, 34% in vdW-DF2 and 55% in RPBE (4 cases). None of those adsorbates had Br or Ti. Against the RPA on its own structures, on Cu, Ru, Mo and TiN, r²SCAN+rVV10 bound molecules more strongly by 0.42 eV on average (44%, in 38 cases), and atoms and radicals by 0.45 eV (12%, in 17). rev-vdW-DF2 did so by 21% and 13%. In 70 random cases, two searches that were at least as thorough as this one differed by over 0.05 eV in five (by up to 1.2 eV, or about 50%), and in a sixth only one of them found a minimum with the molecule whole. So a lower structure is missed in a few per cent or more. In 25 cases, 1.3 to 2 times the area moved the energy by 0.02 eV on average (1%), and 0.19 at most. On ten metallic faces two more held layers moved CO's and O's energies by 0.06 eV on average (2%), and by 0.13 at most.", "doubts": ["Some of these results are doubtful; see the notes after them."], "adsorption_energy_eV": {"r²SCAN+rVV10": -4.43, "rev-vdW-DF2": -3.9, "vdW-DF2": null}, "why_null": {"vdW-DF2": "It didn't keep this form in that functional. It is split into Br2Ti (bonded to the surface's Ru) and 2 × Br (bonded to the surface's Ru). Within the adsorbate 2 Br–Ti bonds opened."}, "agreement": "The 2 functionals agree on the sign. They span 0.53 eV, or 12% of r²SCAN+rVV10's value.", "in_r²SCAN+rVV10": {"geometry": {"about": "A bond here is a distance within 0.4 Å of the sum of two covalent radii, or 0.3 Å with H.", "binding": "Its Ti is bonded to 4 Ru of the surface; 2 of its Br are each bonded to 1 Ru of the surface; 2 of its Br are each bonded to 3 Ru of the surface.", "bonds_to_the_surface": {"adsorbate Ti (which had bonds to 4 Br) to surface Ru": {"ang": [2.38, 2.38, 3.03, 3.06], "bond_index_ICOBI": [0.91, 0.9, 0.18, 0.16]}, "adsorbate Br (which had bonds to 1 Ti) to surface Ru": {"ang": [2.62, 2.63, 2.63, 2.63, 2.64, 2.66, 2.68, 2.69], "bond_index_ICOBI": [0.29, 0.29, 0.22, 0.22, 0.23, 0.22, 0.22, 0.22]}}, "height_of_its_lowest_Ti_over_the_outermost_Ru_ang": 1.96, "its_most_changed_bonds_free_and_adsorbed_ang": {"Br–Ti": [[2.32, 2.87], [2.321, 2.846], [2.321, 2.532], [2.32, 2.53]]}, "largest_move_in_the_slab_but_for_H_ang": {"Ru": 0.08}, "shortest_distance_to_its_periodic_images_ang": 5.51}, "parts_of_the_energy_eV": {"straining_the_slab": 0.25, "straining_the_adsorbate": 4.13, "between_its_periodic_images_without_the_slab": -0.01, "joining_the_two_in_those_shapes": -8.8}, "rVV10's_term_within_the_whole_eV": -1.02, "bader_charges_e": {"net_on_the_adsorbate's_atoms": -0.45, "at_its_closest_bonds_before_and_after": {"adsorbate Ti (which had bonds to 4 Br)": [1.87, 1.5], "adsorbate Br (which had bonds to 1 Ti)": [-0.47, -0.54], "surface Ru": [-0.06, -0.15]}}, "dipole_of_the_free_adsorbate_debye": 0.0, "work_function_clean_and_covered_eV": [5.15, 4.53], "d_band_centre_of_the_clean_site_from_the_fermi_level_eV": {"Ru": -1.59}, "vibrations": {"about": "Harmonic and unscaled. The slab is fixed but for atoms bonded to the adsorbate (unless 6.5 or more times as heavy as their partner), so some modes are partly the slab's. The zero-point change is with all of it fixed. The adsorbed list has only modes with over 12% of their kinetic energy on the adsorbate. Modes against the surface are rough, and those under 100 cm⁻¹ aren't listed.", "free_per_cm": [396, 395, 395, 232], "adsorbed_per_cm": [284, 279, 225, 214, 205, 164, 143, 138, 133, 124, 107, 101], "change_of_zero_point_energy_on_adsorption_eV": 0.0}, "other_relaxed_structures": [{"binding": "Its Ti is bonded to 4 Ru of the surface; 2 of its Br are each bonded to 1 Ru of the surface; 2 of its Br are each bonded to 3 Ru of the surface.", "closest_bonds": ["adsorbate Ti (which had bonds to 4 Br) to surface Ru, 2.39 Å", "adsorbate Ti (which had bonds to 4 Br) to surface Ru, 2.40 Å"], "energy_from_the_same_zero_eV": -4.34}, {"binding": "Its Ti is bonded to 1 Ru of the surface; 2 of its Br are each bonded to 1 Ru of the surface; 1 of its Br is bonded to 2 Ru of the surface; 1 of its Br is bonded to 3 Ru of the surface.", "closest_bonds": ["adsorbate Ti (which had bonds to 4 Br) to surface Ru, 2.18 Å", "adsorbate Br (which had bonds to 1 Ti) to surface Ru, 2.62 Å"], "energy_from_the_same_zero_eV": -4.33}, {"binding": "Its Ti is bonded to 3 Ru of the surface; 2 of its Br are each bonded to 1 Ru of the surface; 2 of its Br are each bonded to 2 Ru of the surface.", "closest_bonds": ["adsorbate Ti (which had bonds to 4 Br) to surface Ru, 2.27 Å", "adsorbate Ti (which had bonds to 4 Br) to surface Ru, 2.92 Å"], "energy_from_the_same_zero_eV": -4.31}, {"binding": "It is split into Br3Ti (bonded to the surface's Ru) and Br (bonded to the surface's Ru). Within the adsorbate 1 Br–Ti bond opened.", "energy_from_the_same_zero_eV": -4.24}], "structure": {"about": "In Å, from the slab's nearest atom, with z along the outward normal.", "cell_ang": [[10.788, 0.0, 0.0], [-5.394, 9.343, 0.0], [0.0, 0.0, 27.0]], "adsorbate": ["Ti 0.75 1.21 1.92", "Br 0.02 -1.54 2.13", "Br 1.45 3.98 2.12", "Br 3.06 0.43 2.59", "Br -1.53 2.06 2.61"], "nearest_atoms_of_the_slab": ["Ru 0.00 0.00 0.00", "Ru 1.40 2.44 -0.02", "Ru 2.79 0.05 0.01", "Ru -1.35 2.37 0.01", "Ru 2.75 4.72 -0.06", "Ru -1.31 -2.29 -0.05", "Ru 1.40 -2.32 -0.04", "Ru 0.04 4.76 -0.03", "Ru 4.13 2.39 -0.06", "Ru -2.68 0.03 -0.07", "Ru 5.46 0.05 -0.07", "Ru -4.02 2.39 -0.07", "Ru 1.37 7.08 -0.06", "Ru 0.06 -4.66 -0.07"]}}, "as_the_other_functionals_relaxed_it": {"rev-vdW-DF2": {"lattice_longer_by_percent": 0.5, "bond_from_its_Ti_to_Ru_ang": 2.39}}, "orbital_levels_from_the_vacuum_eV": {"about": "An empty level within 1.2 eV of the vacuum is left out.", "r²SCAN+rVV10": {"free_adsorbate": {"highest_filled": -7.85, "lowest_empty": -4.44}}}, "notes_on_the_results": {"doubts": ["It counts as whole, but has 2 Br–Ti bonds stretched by over 18%, and so has gone part of the way to a reaction."]}, "runs_below": "They are those on the slab with its adsorbate, and any that ran out of memory. The references' had like inputs, and are left out with their warnings. The first steps were stopped after six on purpose, which the DFT code can call a failure.", "run_times": ["relaxations with a learned potential, and not DFT (69 atoms): 29 s on one shared H100.", "search for poses with the learned potential PET-MAD-S 1.6.0 and D3 (69 atoms): 461 s on 16 vCPUs (Intel Xeon).", "r²SCAN+rVV10 first steps from several poses in the DFT code, 3 runs (69 atoms): 268 to 650 s each on 8 vCPUs (AMD EPYC).", "r²SCAN+rVV10 relaxation, 2 runs (69 atoms): 150 to 324 s each on 8 vCPUs (AMD EPYC).", "r²SCAN+rVV10 forces at displaced structures, for vibrations, in the DFT code (69 atoms): 3,794 s on 8 vCPUs (AMD EPYC).", "r²SCAN+rVV10 single point (69 atoms): 688 s on 16 vCPUs (AMD EPYC).", "r²SCAN+rVV10 single point, 4 runs (69 atoms): 223 to 375 s each on 8 vCPUs (AMD EPYC).", "rev-vdW-DF2 relaxation (69 atoms): 277 s on 8 vCPUs (Intel Xeon).", "rev-vdW-DF2 single point (69 atoms): 75 s on 8 vCPUs (AMD EPYC).", "vdW-DF2 relaxation (69 atoms): 128 s on 8 vCPUs (AMD EPYC).", "vdW-DF2 single point (69 atoms): 107 s on 8 vCPUs (AMD EPYC)."]}